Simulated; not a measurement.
{"formula": "RbLi2(BH4)3", "space_group": "P6_222", "property": "second-order optical susceptibility", "method": {"name": "the symmetry of the structure as r²SCAN relaxed it, within 0.03 Å", "program": "dft", "known_error": "It is exact for that structure, but the relaxation can lose a weak distortion, and can't find one that the starting structure's symmetry forbids."}, "notes": ["It is zero at low frequency, since the point group allows only d₁₄ = −d₂₅, which Kleinman's symmetry forbids there. At higher frequencies d₁₄ needn't be zero.", "The remaining notes are on the crystal's structure and ground state.", "The gap in r²SCAN is typically 20 to 30% too narrow, by our tests."], "caution": "Some of these results are doubtful; see the notes after them.", "structure": {"cell": {"a": 7.314, "c": 11.61}, "sites": [["Rb", "3c", 0.5, 0, 0], ["Li", "6i", 0.1345, 0.269, 0], ["B", "3b", 0, 0, 0.5], ["B", "6f", 0.5, 0, 0.2946], ["H", "12k", 0.0395, 0.1524, 0.7739], ["H", "12k", 0.0769, 0.4226, 0.3091], ["H", "12k", 0.1403, 0.507, 0.9011]], "relaxed_in": "r²SCAN", "starting_structure": "a calculated one from the Materials Cloud three-dimensional crystals database, as copied in the data set Massive Atomic Diversity"}, "values": {"powder_d_pm_per_V": 0.0, "largest_d_with_pump_and_harmonic_polarised_alike_pm_per_V": 0.0}, "ground_state": {"method": "r²SCAN", "program": "dft", "energy_above_hull_meV_per_atom": 7, "magnetic_order": "none"}, "notes_on_the_results": {"notes": ["A vibration at Γ is imaginary, at 276i cm⁻¹, so in r²SCAN the crystal would distort, unless zero-point motion or heat holds it. The values are for the structure as it stands."]}}